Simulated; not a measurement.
{"series": "Ions by the loss of H from TaHₙ, in the gas", "what_changes": "the number of H ligands, n", "about": "These values are gathered from the members' own records, and the series may have further members that aren't given here. A pair of members is compared in the methods that have both. The methods disagree on it if two put it in opposite orders, each by more than any stated margin, and it's otherwise too close to tell if one is within that margin. Signs are counted likewise. A percentage is null where the mean size is within the margin. Agreement between methods doesn't show that they're right.", "quantities": [{"quantity": "the threshold at 0 K of dissociative attachment, with the electron on what is lost, in eV", "methods_and_checks": ["A threshold is the least energy that an electron has to bring for the parts at rest, with no barrier or resonance calculated, and a negative one means that the step gives out energy. Single points in PySCF, in a triple-zeta basis with diffuse functions (quadruple zeta for CCSD(T)), on ωB97X-D3(BJ) structures, with a shared spin–orbit shift and, unless the value is vertical, zero-point energy. A member may never have been made. Each ion has the lowest form that any start reached. Other isomers weren't searched for, and may lie lower. Thresholds of attachment aren't checked against measurements."], "members": [{"member": "e⁻ + TaH → Ta + H⁻", "note": "The methods disagree on the spin of TaH: the quintet is lower in PBE0-D3(BJ) and r²SCAN-D4, by up to 0.21 eV. The relaxed TaH is taken as the triplet in every method. One determinant may give only part of the spin–orbit lowering of the free Ta, so thresholds that produce it may be too high.", "ωB97M-V": 1.57, "PBE0-D3(BJ)": 1.73, "r²SCAN-D4": 1.94, "B2GP-PLYP-D3(BJ)": 1.77, "CCSD(T)": 1.63}, {"member": "e⁻ + TaH2 → TaH + H⁻", "note": "The methods disagree on the spin of TaH: the quintet is lower in PBE0-D3(BJ) and r²SCAN-D4, by up to 0.21 eV. The relaxed TaH is taken as the triplet in every method. The doublet of TaH2 lies too close to its quartet to be sure of its spin.", "ωB97M-V": 1.96, "PBE0-D3(BJ)": 2.37, "r²SCAN-D4": 2.23, "B2GP-PLYP-D3(BJ)": 2.19, "CCSD(T)": 1.97}, {"member": "e⁻ + TaH3 → TaH2 + H⁻", "note": "The doublet of TaH2 lies too close to its quartet to be sure of its spin.", "ωB97M-V": 2.45, "PBE0-D3(BJ)": 2.47, "r²SCAN-D4": 2.44, "B2GP-PLYP-D3(BJ)": 2.65, "CCSD(T)": 2.48}, {"member": "e⁻ + TaH4 → TaH3 + H⁻", "ωB97M-V": 2.29, "PBE0-D3(BJ)": 2.32, "r²SCAN-D4": 2.26, "B2GP-PLYP-D3(BJ)": 2.46, "CCSD(T)": 2.28}, {"member": "e⁻ + TaH5 → TaH4 + H⁻", "ωB97M-V": 1.86, "PBE0-D3(BJ)": 2.01, "r²SCAN-D4": 2.02, "B2GP-PLYP-D3(BJ)": 2.1, "CCSD(T)": 1.96}], "agreement": {"margin": 0.05, "all methods": {"on_each_member's_sign": {"agree": 5, "disagree": 0}, "on_each_pair's_order": {"agree": 8, "disagree": 0, "too_close_to_tell": 2}}, "PBE0-D3(BJ) against ωB97M-V": {"on_each_member's_sign": {"agree": 5, "disagree": 0}, "on_each_pair's_order": {"agree": 9, "disagree": 0, "too_close_to_tell": 1}, "mean_difference": 0.154, "mean_absolute_difference_as_percent_of_the_mean_size": 7.6, "mean_absolute_difference_in_changes_between_members_as_percent_of_their_mean_size": 41.6}, "r²SCAN-D4 against ωB97M-V": {"on_each_member's_sign": {"agree": 5, "disagree": 0}, "on_each_pair's_order": {"agree": 9, "disagree": 0, "too_close_to_tell": 1}, "mean_difference": 0.152, "mean_absolute_difference_as_percent_of_the_mean_size": 8.3, "mean_absolute_difference_in_changes_between_members_as_percent_of_their_mean_size": 49.3}, "B2GP-PLYP-D3(BJ) against ωB97M-V": {"on_each_member's_sign": {"agree": 5, "disagree": 0}, "on_each_pair's_order": {"agree": 10, "disagree": 0}, "mean_difference": 0.208, "mean_absolute_difference_as_percent_of_the_mean_size": 10.3, "mean_absolute_difference_in_changes_between_members_as_percent_of_their_mean_size": 7.8}, "CCSD(T) against ωB97M-V": {"on_each_member's_sign": {"agree": 5, "disagree": 0}, "on_each_pair's_order": {"agree": 9, "disagree": 0, "too_close_to_tell": 1}, "mean_difference": 0.038, "mean_absolute_difference_as_percent_of_the_mean_size": 2.1, "mean_absolute_difference_in_changes_between_members_as_percent_of_their_mean_size": 12.3}}}, {"quantity": "the threshold at 0 K of dissociative ionisation, in eV", "methods_and_checks": ["A threshold is the least energy that an electron has to bring for the parts at rest, with no barrier or resonance calculated, and a negative one means that the step gives out energy. Single points in PySCF, in a triple-zeta basis with diffuse functions (quadruple zeta for CCSD(T)), on ωB97X-D3(BJ) structures, with a shared spin–orbit shift and, unless the value is vertical, zero-point energy. A member may never have been made. Each ion has the lowest form that any start reached. Other isomers weren't searched for, and may lie lower. The check that follows covers only the members that are marked as within it. On 16 measured thresholds of dissociative ionisation (of halomethanes, three hydrides and three carbonyls), ωB97M-V is off by a mean of 0.25 eV (2.1%), which passes the limit of 3% that was set beforehand, as do its trends."], "members": [{"member": "e⁻ + TaH → Ta⁺ + H + 2 e⁻", "note": "The methods disagree on the spin of TaH: the quintet is lower in PBE0-D3(BJ) and r²SCAN-D4, by up to 0.21 eV. The relaxed TaH is taken as the triplet in every method. The spin–orbit shift, which is only rough for a transition metal's ions, is 0.16 eV for this value. Its own record has more doubts.", "ωB97M-V": 10.05, "PBE0-D3(BJ)": 9.71, "r²SCAN-D4": 9.87, "B2GP-PLYP-D3(BJ)": 9.89, "CCSD(T)": 9.99}, {"member": "e⁻ + TaH2 → TaH⁺ + H + 2 e⁻", "note": "The doublet of TaH2 lies too close to its quartet to be sure of its spin.", "ωB97M-V": 10.05, "PBE0-D3(BJ)": 10.05, "r²SCAN-D4": 10.12, "B2GP-PLYP-D3(BJ)": 9.92, "CCSD(T)": 10.01}, {"member": "e⁻ + TaH3 → TaH2⁺ + H + 2 e⁻", "ωB97M-V": 10.55, "PBE0-D3(BJ)": 10.52, "r²SCAN-D4": 10.6, "B2GP-PLYP-D3(BJ)": 10.45, "CCSD(T)": 10.55}, {"member": "e⁻ + TaH4 → TaH3⁺ + H + 2 e⁻", "ωB97M-V": 10.79, "PBE0-D3(BJ)": 10.71, "r²SCAN-D4": 10.76, "B2GP-PLYP-D3(BJ)": 10.68, "CCSD(T)": 10.76}, {"member": "e⁻ + TaH5 → TaH4⁺ + H + 2 e⁻", "ωB97M-V": 10.52, "PBE0-D3(BJ)": 10.48, "r²SCAN-D4": 10.58, "B2GP-PLYP-D3(BJ)": 10.44, "CCSD(T)": 10.53}], "agreement": {"margin": 0.05, "all methods": {"on_each_member's_sign": {"agree": 5, "disagree": 0}, "on_each_pair's_order": {"agree": 8, "disagree": 0, "too_close_to_tell": 2}}, "PBE0-D3(BJ) against ωB97M-V": {"on_each_member's_sign": {"agree": 5, "disagree": 0}, "on_each_pair's_order": {"agree": 8, "disagree": 0, "too_close_to_tell": 2}, "mean_difference": -0.098, "mean_absolute_difference_as_percent_of_the_mean_size": 0.9, "mean_absolute_difference_in_changes_between_members_as_percent_of_their_mean_size": 36.9}, "r²SCAN-D4 against ωB97M-V": {"on_each_member's_sign": {"agree": 5, "disagree": 0}, "on_each_pair's_order": {"agree": 8, "disagree": 0, "too_close_to_tell": 2}, "mean_difference": -0.006, "mean_absolute_difference_as_percent_of_the_mean_size": 0.8, "mean_absolute_difference_in_changes_between_members_as_percent_of_their_mean_size": 29.8}, "B2GP-PLYP-D3(BJ) against ωB97M-V": {"on_each_member's_sign": {"agree": 5, "disagree": 0}, "on_each_pair's_order": {"agree": 8, "disagree": 0, "too_close_to_tell": 2}, "mean_difference": -0.116, "mean_absolute_difference_as_percent_of_the_mean_size": 1.1, "mean_absolute_difference_in_changes_between_members_as_percent_of_their_mean_size": 9.6}, "CCSD(T) against ωB97M-V": {"on_each_member's_sign": {"agree": 5, "disagree": 0}, "on_each_pair's_order": {"agree": 8, "disagree": 0, "too_close_to_tell": 2}, "mean_difference": -0.024, "mean_absolute_difference_as_percent_of_the_mean_size": 0.3, "mean_absolute_difference_in_changes_between_members_as_percent_of_their_mean_size": 9.1}}}, {"quantity": "the threshold at 0 K of dissociative attachment, with the electron on what remains, in eV", "methods_and_checks": ["A threshold is the least energy that an electron has to bring for the parts at rest, with no barrier or resonance calculated, and a negative one means that the step gives out energy. Single points in PySCF, in a triple-zeta basis with diffuse functions (quadruple zeta for CCSD(T)), on ωB97X-D3(BJ) structures, with a shared spin–orbit shift and, unless the value is vertical, zero-point energy. A member may never have been made. Each ion has the lowest form that any start reached. Other isomers weren't searched for, and may lie lower. Thresholds of attachment aren't checked against measurements."], "members": [{"member": "e⁻ + TaH → Ta⁻ + H", "note": "The methods disagree on the spin of TaH: the quintet is lower in PBE0-D3(BJ) and r²SCAN-D4, by up to 0.21 eV. The relaxed TaH is taken as the triplet in every method. The spin–orbit shift, which is only rough for a transition metal's ions, is 0.26 eV for this value. Its own record has more doubts.", "ωB97M-V": 2.55, "PBE0-D3(BJ)": 2.18, "r²SCAN-D4": 2.39, "B2GP-PLYP-D3(BJ)": 2.48, "CCSD(T)": 2.38}, {"member": "e⁻ + TaH2 → TaH⁻ + H", "note": "The doublet of TaH2 lies too close to its quartet to be sure of its spin.", "ωB97M-V": 2.02, "PBE0-D3(BJ)": 2.07, "r²SCAN-D4": 2.14, "B2GP-PLYP-D3(BJ)": 2.05, "CCSD(T)": 1.89}, {"member": "e⁻ + TaH3 → TaH2⁻ + H", "note": "The methods disagree on the spin of TaH2⁻: the quintet is lower in PBE0-D3(BJ) and r²SCAN-D4, by up to 0.20 eV. The relaxed TaH2⁻ is taken as the triplet in every method. In the reference determinant of B2GP-PLYP-D3(BJ), TaH2⁻ is a mixture of spins (⟨S²⟩ is 2.36, against 2.00 for a pure triplet), which makes B2GP-PLYP-D3(BJ) less sure.", "ωB97M-V": 2.3, "PBE0-D3(BJ)": 2.26, "r²SCAN-D4": 2.34, "B2GP-PLYP-D3(BJ)": 2.34, "CCSD(T)": 2.14}, {"member": "e⁻ + TaH4 → TaH3⁻ + H", "ωB97M-V": 2.2, "PBE0-D3(BJ)": 1.98, "r²SCAN-D4": 1.97, "B2GP-PLYP-D3(BJ)": 2.21, "CCSD(T)": 2.14}, {"member": "e⁻ + TaH5 → TaH4⁻ + H", "ωB97M-V": 1.34, "PBE0-D3(BJ)": 1.3, "r²SCAN-D4": 1.33, "B2GP-PLYP-D3(BJ)": 1.43, "CCSD(T)": 1.4}], "agreement": {"margin": 0.05, "all methods": {"on_each_member's_sign": {"agree": 5, "disagree": 0}, "on_each_pair's_order": {"agree": 7, "disagree": 2, "too_close_to_tell": 1}}, "PBE0-D3(BJ) against ωB97M-V": {"on_each_member's_sign": {"agree": 5, "disagree": 0}, "on_each_pair's_order": {"agree": 8, "disagree": 2}, "mean_difference": -0.124, "mean_absolute_difference_as_percent_of_the_mean_size": 6.9, "mean_absolute_difference_in_changes_between_members_as_percent_of_their_mean_size": 37.8}, "r²SCAN-D4 against ωB97M-V": {"on_each_member's_sign": {"agree": 5, "disagree": 0}, "on_each_pair's_order": {"agree": 8, "disagree": 1, "too_close_to_tell": 1}, "mean_difference": -0.048, "mean_absolute_difference_as_percent_of_the_mean_size": 5.4, "mean_absolute_difference_in_changes_between_members_as_percent_of_their_mean_size": 33.3}, "B2GP-PLYP-D3(BJ) against ωB97M-V": {"on_each_member's_sign": {"agree": 5, "disagree": 0}, "on_each_pair's_order": {"agree": 10, "disagree": 0}, "mean_difference": 0.02, "mean_absolute_difference_as_percent_of_the_mean_size": 2.3, "mean_absolute_difference_in_changes_between_members_as_percent_of_their_mean_size": 13.0}, "CCSD(T) against ωB97M-V": {"on_each_member's_sign": {"agree": 5, "disagree": 0}, "on_each_pair's_order": {"agree": 9, "disagree": 0, "too_close_to_tell": 1}, "mean_difference": -0.092, "mean_absolute_difference_as_percent_of_the_mean_size": 5.6, "mean_absolute_difference_in_changes_between_members_as_percent_of_their_mean_size": 20.7}}}]}